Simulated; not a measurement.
{"fragment": "O", "formula": "O", "covered_by": "Cl*, 6 in the cell, or 5.3 a nm²", "face": "Mo(110)", "about": "Part of a network of reactions for the thermal atomic layer deposition of Mo on itself. The slab was cut from the crystal at rev-vdW-DF2's lattice (a = 3.149 Å), and is 6.7 Å thick, with its lowest 50% of atoms held. In rev-vdW-DF2's tests of this slab with Cl, CO and an adatom, a finer k-mesh than the energies' moved an energy of adsorption by up to 0.03 eV (1.5%), a wider cell (where the site was the same) by 0.02 eV (0.8%), and more held layers by 0.02 eV (0.9%), where the percentages are of those energies' mean size. ", "method": "Plane-wave PAW DFT in our DFT code. rev-vdW-DF2 made the structures and vibrations, from starts that learned potentials proposed, and r²SCAN+rVV10, optB88-vdW and RPBE are single points on those structures. optB88-vdW is close kin to rev-vdW-DF2, so their agreement shows little. RPBE has no dispersion, so it binds large fragments too weakly, to the slab and to each other. A star marks what is adsorbed. Energies are electronic, with no zero-point energy unless they say so. PET-MAD ran with D3 dispersion. The slab is Mo64, with its lowest 32 atoms held, in a cell of 1.12 nm² by 22.5 Å, with a dipole correction. Its k-mesh is 2×2 shifted for structures and 3×3 for energies, which are extrapolated from a Gaussian smearing of 0.2 eV. Each energy had a search for lower electronic states. rev-vdW-DF2's also tested for a magnet, and the other methods have spin only where it found one. In a bond or a structure the slab's atoms are marked (s) and the layer's (l), and z is from the slab's highest atom under the layer alone. Atoms count as bonded within 1.22 times the sum of their covalent radii plus 0.1 Å, and hollows of different stacking aren't told apart. Wavenumbers are with the slab held still, so by the reduced mass the stretch of a bond to one of its atoms is too low, by up to about half where that atom is much the lighter. The layer is held still too, so the stretch of a heavy atom's bond to one of its light atoms can be several times too low. The layer's copies are spectators, and whatever the equation names is added to them. Every structure has that same count, which stay whole on the slab but are arranged anew, and its energy is taken against the layer alone, as its own search arranged it, which needn't be the lowest way. What is added can squeeze the spectators into the rest of a small cell, which can cost more than on a wide face at this coverage. Only a metal atom that is added, bare or in a complex, may bond to spectators, and not if one of its ligands is their like. Any other bond to one counts as another species, and so as another step. Whether such a layer would form, or last at a process's temperature, isn't tested here.", "the_layer_alone_in_rev-vdW-DF2": {"copies_by_their_bonds": {"Cl to 3 Mo": 6}}, "known_errors": ["Against 9 binding energies of H, O and small molecules on Ru, Rh and Ir, derived from measurements, the mean absolute error was 0.33 eV (29% of the mean size) in rev-vdW-DF2, 0.49 (43%) in r²SCAN+rVV10, 0.33 (29%) in optB88-vdW and 0.29 (25%) in RPBE. In rev-vdW-DF2, all of them were too strong. RPBE's error is mostly that of NH₃ and two alkanes, which it binds too weakly or not at all. In rev-vdW-DF2, 7 differences between them of over 0.2 eV (0.61 on average) were 25% off, and 100% had the right sign. So rev-vdW-DF2 missed our pass mark (0.2 eV and 25%, with differences under 50% off and 85% right in sign). Trends between faces are barely tested. No measured case had a halogen, a precursor or a large ligand, or was on Mo or a compound.", "That check is of clean faces. Among spectators only two values were checked, water's binding among O on Ru and CO's barrier to burning among O on Rh (with 0.44 of a layer, against the measured 0.5), and the mean absolute error was 0.18 eV (20% of the mean size) in rev-vdW-DF2, 0.33 (37%) in r²SCAN+rVV10, 0.18 (21%) in optB88-vdW and 0.27 (30%) in RPBE. These are too few for a pass.", "A lower arrangement may exist. A fragment that is no step's reactant has seldom had such a start.", "Of 161 random states and tops on covered faces, a search twice as long from another seed found one lower by over 0.1 eV for 29 (18%), by 1.12 eV at most, and only a higher one for 25. It found one for 1 of the 2 that had none.", "In 14 random cases with no spin in the narrower cells, VASP's r²SCAN+rVV10 gave the saddles' heights over their two ends within 0.008 eV of this program's on average (1.0% of their mean size), and 0.04 eV at worst."], "search": "The learned potential PET-MAD relaxed 56 starts, and then 32 changes to the lowest. Another learned potential relaxed the lowest again. DFT relaxed 4 of the proposed structures.", "reaction": "H2O(g) → O* + H2(g)", "its_energy_eV": {"covered": {"rev-vdW-DF2": -1.44, "r²SCAN+rVV10": -1.53, "optB88-vdW": -1.52, "RPBE": -0.93, "range": "0.60 eV, 44% of their mean size (0.09 eV without RPBE)", "signs": "agree"}, "clean": {"rev-vdW-DF2": -1.82, "r²SCAN+rVV10": -1.92, "optB88-vdW": -1.91, "RPBE": -1.41}}, "rise_from_the_clean_face_eV": {"rev-vdW-DF2": 0.38, "r²SCAN+rVV10": 0.39, "optB88-vdW": 0.39, "RPBE": 0.48, "range": "0.10 eV, 24% of their mean size (0.01 eV without RPBE)", "signs": "agree"}, "in_rev-vdW-DF2": {"bonded": "O to 3 Mo", "bonded_on_the_clean_face": "O to 3 Mo", "bonds_to_the_slab_Å": {"O1–Mo(s)": [2.0, 2.03, 2.05]}, "bader_charge_e": -1.04, "work_function_eV": {"the_layer_alone": 4.61, "with_it": 4.69}, "wavenumbers_cm-1": "381 428 532", "to_the_nearest_spectators_Å": ["O1–Cl(l) 2.96", "O1–Cl(l) 2.98", "O1–Cl(l) 3.03"], "structure_Å": "O1 0.00 0.00 1.13; Mo(s) -0.41 -1.65 0.01; Mo(s) -1.31 0.92 -0.08; Mo(s) 1.48 0.89 0.02; Cl(l) -1.09 2.66 1.84; Cl(l) 0.87 -2.76 1.86; Cl(l) 2.94 0.03 1.89"}, "run_times": ["a search for a fragment's layers with the learned potential PET-MAD (80 atoms): 1,005 s on 16 vCPUs (AMD EPYC).", "anneals by molecular dynamics, and relaxations with a learned potential, and not DFT (70 atoms): 75 s on one shared H100.", "relaxations with a learned potential, and not DFT, 2 runs (70 to 71 atoms): 1 to 2 s each on one shared H100.", "rev-vdW-DF2 relaxation of a slab in our DFT code, 9 runs (70 to 71 atoms): 36 to 73 s each on 16 vCPUs (AMD EPYC).", "rev-vdW-DF2 single point on a slab in our DFT code, with a search for lower electronic states, 3 runs (70 to 71 atoms): 20 to 239 s each on 16 vCPUs (AMD EPYC).", "a search for a fragment's poses with the learned potential PET-MAD (65 atoms): 39 s on 16 vCPUs (AMD EPYC).", "a search for a fragment's poses among spectators with the learned potential PET-MAD (71 atoms): 94 s on 16 vCPUs (AMD EPYC).", "r²SCAN+rVV10 single point on a slab in our DFT code, with a search for lower electronic states, 2 runs (70 to 71 atoms): 107 to 115 s each on 16 vCPUs (AMD EPYC).", "optB88-vdW single point on a slab in our DFT code, with a search for lower electronic states, 2 runs (70 to 71 atoms): 40 to 60 s each on 16 vCPUs (AMD EPYC).", "RPBE single point on a slab in our DFT code, with a search for lower electronic states, 2 runs (70 to 71 atoms): 29 to 45 s each on 16 vCPUs (AMD EPYC).", "rev-vdW-DF2 force constants of an adsorbate by finite differences in our DFT code (71 atoms): 78 s on 16 vCPUs (AMD EPYC)."]}